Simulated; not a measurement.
{"formula": "TiV2P", "space_group": "Cmcm", "property": "orbital make-up of the electronic states", "method": {"name": "r²SCAN, with Löwdin's projections of the states", "program": "our DFT code", "known_error": "In our tests on 61 crystals, our DFT code and VASP agreed within 0.05 eV on a centre and 1 point on a share nine times in ten, but another choice of orbitals often changes a share by 10 to 60% of itself, and typically moves a centre by 0.1 eV, or by 0.3 for an early metal's d and 0.7 for a metal's p."}, "notes": ["Our DFT code projects the states on free atoms' orbitals, made orthogonal by Löwdin's method, and our own script averages over energy, so counts and shares are approximate.", "A shell's centre is the mean energy of the middle 80% of its filled states, over all its element's atoms, and its marks are the means around their 10% and 90% points. Its count includes its share of the bonds, so a formally empty shell has one too.", "Energies are from the Fermi level, and states are counted down to −17 eV. A shell may have gaps between its marks, so its centre is a mean and needn't be a level. Weight in a distant band can pull a mark far out, and the centre too.", "Densities of states are of both spins, and are converged to about 5%, except beside narrow peaks and in dips. Those at the Fermi level are averaged over about 0.1 eV, so beside a steep edge they take in its tail.", "The rest of the states lies in shells that aren't named, such as most elements' outer s, or in no orbital, as between the atoms. Most metals' empty p shells aren't projected on, so their neighbours' counts and shares take in part of that weight."], "structure": {"cell": {"a": 3.265, "b": 9.085, "c": 7.386}, "sites": [["Ti", "4c", 0, 0.0418, 0.25], ["V", "8f", 0, 0.3516, 0.0517], ["P", "4c", 0, 0.7547, 0.25]], "relaxed_in": "r²SCAN", "starting_structure": "a calculated one from the Alexandria database"}, "values": {"filled_shells": {"Ti 3d": {"electrons_per_atom": 3.0, "centre_eV": -1.6, "lower_mark_eV": -4.7, "upper_mark_eV": -0.5}, "V 3d": {"electrons_per_atom": 4.0, "centre_eV": -1.66, "lower_mark_eV": -4.8, "upper_mark_eV": -0.4}, "P 3p": {"electrons_per_atom": 3.8, "centre_eV": -4.83, "lower_mark_eV": -6.2, "upper_mark_eV": -2.5}}, "states_at_the_fermi_level_per_eV_per_atom": 0.51, "mean_states_per_eV_per_atom_in_ranges_from_the_fermi_level": {"−1.5 to 0 eV": 1.12, "−0.3 to 0 eV": 0.61, "0 to 0.3 eV": 0.43, "0 to 1.5 eV": 0.74}, "shares_at_the_fermi_level_percent": {"V 3d": 69, "Ti 3d": 25, "P 3p": 1, "the rest": 5}, "states_at_the_fermi_level_per_eV_per_atom_of_its_element": {"Ti 3d": 0.51, "V 3d": 0.71, "P 3p": 0.031}}, "ground_state": {"method": "r²SCAN", "program": "our DFT code", "energy_above_hull_meV_per_atom": 50, "magnetic_order": "none"}, "notes_on_the_results": {"notes": ["Within 1.5 eV of the Fermi level the density of states, per eV and atom and averaged over about 0.1 eV, is highest (1.69) at −1.20 eV. It stays above half of that from −2.28 to −0.48 eV, which reaches beyond those 1.5 eV. Within 1.5 eV of the Fermi level it is lowest (0.39) at +0.25 eV."]}, "run_times": {"this_property": ["Our DFT code, r²SCAN single point with density of states (8 atoms, 720 k-points, 3,969-point k-mesh for the density of states): 23 s on 16 vCPUs (AMD EPYC)."]}}